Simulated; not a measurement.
{"formula": "OsICl6", "space_group": "C2/m", "property": "refractive index and optical absorption", "method": {"name": "r²SCAN+rVV10 by independent particles, moved to HSE06's gap, without excitons, local fields, phonons or spin–orbit coupling", "program": "dft", "known_error": "We have no test on magnets, and in our tests on 54 other crystals with direct gaps over 1.2 eV, it missed the refractive index measured below the gap by 3% on average."}, "notes": ["Spin–orbit coupling, which is left out, may change the gap and this spectrum.", "The onsets share the error of HSE06's gap. In our one test on a magnet of a 4d or 5d metal HSE06's gap was about 2 eV wider than the measured one, and in 44 magnetic insulators of 3d metals it missed by 0.7 eV on average.", "The remaining notes are on the crystal's structure and ground state.", "Without a U, the gap in r²SCAN+rVV10 of a compound with moments on an open d shell can be several times too narrow.", "The magnetic orders were compared without spin–orbit coupling, which is strong on Os, and can change which is lowest.", "r²SCAN+rVV10 can choose the wrong magnetic order, or give one to a crystal that really has none."], "structure": {"cell": {"a": 10.648, "b": 7.783, "c": 6.852, "beta": 128.43}, "sites": [["Os", "2a", 0, 0, 0], ["I", "2d", 0, 0.5, 0.5], ["Cl", "4g", 0, 0.2923, 0], ["Cl", "4i", 0.1496, 0, 0.8666], ["Cl", "4i", 0.2304, 0, 0.424]], "relaxed_in": "r²SCAN+rVV10", "starting_structure": "a calculated one from the Alexandria database"}, "values": {"refractive_index_at_long_wavelengths": 2.49, "electronic_permittivity": 6.22, "refractive_index_at_589_nm": 2.6, "refractive_index_at_589_nm_by_polarisation": {"nearly perpendicular to the bc plane": 2.6, "at 9° from c": 2.66, "along b": 2.84}, "birefringence_at_long_wavelengths": 0.662, "birefringence_at_589_nm": 0.241, "abbe_number": null, "onset_of_direct_absorption_at_1_per_μm_eV": 1.29, "onset_above_band_gap_eV": 0.24, "onset_of_direct_absorption_at_10_per_μm_eV": 1.91, "direct_absorption_at_589_nm_per_μm": 21, "efficiency_of_an_ideal_solar_cell_0.5_μm_thick_by_direct_absorption_percent": 24.5}, "ground_state": {"method": "r²SCAN+rVV10", "program": "dft", "energy_above_hull_meV_per_atom": 28, "magnetic_order": "antiferromagnetic"}, "notes_on_the_results": {"notes": ["Every transition is moved up by 0.76 eV, which makes the least direct gap 1.29 eV, as in HSE06. The band gap in HSE06 is 1.04 eV, and without phonons nothing is absorbed between the two.", "The transition across r²SCAN+rVV10's least direct gap is weak: its Kane energy 2|p|²/m is 0.03 eV, as a mean over polarisations. No transition at that point up to 3.0 eV higher has a mean Kane energy of 1 eV.", "Some polarisation reaches 1 per μm at 1.29 eV, and at 1.55 eV all of them do, a spread of 0.26 eV. The first polarisation lies nearly perpendicular to the bc plane and the last at 6° from c, 76° apart.", "Up to 8 eV, the mean ε₂, smoothed by 0.1 eV, has peaks of 5.1 at 2.1 eV, 6.3 at 3.1 eV, 5.6 at 4.8 eV and 2.8 at 7.2 eV.", "Light of 589 nm lies above the direct gap, so the index there is the real part of a complex one, which we haven't tested and which can change fast with the wavelength. The mean index doesn't rise from 656 nm to 486, where it is 3.10 and 2.50, so it has no Abbe number.", "Sunlight (AM1.5G) offers 45.9 mA/cm² above the band gap of 1.04 eV, of which a film 500 nm thick on a mirror, with no reflection at its front, absorbs 35.6 by direct transitions. With only the radiative loss of a perfect absorber with that gap, a film's efficiency would be 24.5%. That is as uncertain as the absorption near the edge.", "The shift exceeds the gap that it corrects, so the strength of the absorption near the edge is uncertain. Where that absorption is strong, the index is uncertain too, even at long wavelengths. In a magnet one shift for all transitions is crude, and those within an ion's own shell, which colour many such crystals, are missing. Local fields would lower the index and the absorption most for light polarised perpendicular to its chains. If p, d or f levels of Os and I form a band edge, spin–orbit coupling mixes them, which can brighten a weak or forbidden transition, though not one that parity forbids, and can shrink the spread between polarisations.", "The remaining notes are on the crystal's structure and ground state.", "The crystal's relaxation began in space group C2/c with 16 atoms in the primitive cell, and ended within 0.03 Å of the higher symmetry of space group C2/m."]}, "run_times": {"this_property": ["HSE06 single point with band energies (16 atoms, 3×3×3 k-mesh, bands at 8 k-points, spin-polarised): 72 s on 16 vCPUs (Intel Xeon).", "r²SCAN+rVV10 single point with independent-particle optics (16 atoms, 96 k-points, 48-point k-mesh for the optics, 165 bands, k·p interpolation between the k-points, spin-polarised): 58 s on 16 vCPUs (Intel Xeon).", "r²SCAN+rVV10 single point with independent-particle optics (16 atoms, 96 k-points, 1 k-point for the optics, 35 empty bands, spin-polarised): 40 s on 16 vCPUs (Intel Xeon).", "Together these used 45 vCPU-minutes."]}}